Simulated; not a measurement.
{"formula": "C16H10CdN6S2", "space_group": "P-1", "property": "phonon spectrum", "method": {"name": "harmonic phonons by finite displacements in r²SCAN+rVV10", "program": "The DFT code for the forces and phonopy 4.13 for the interpolation, with our own scripts for the force constants and sums", "known_error": "In our tests of r²SCAN on insulators without moments, the highest optical frequency at Γ, without any longitudinal shift, was typically 1.3% from the measured one (91 crystals) and the entropy at 298 K 1.2% (62), with nine in ten within about 6 and 4%, but one soft polar mode was 30% too low."}, "notes": ["The force constants are from frozen waves at 8 distinct wavevectors, on a superlattice that is at least 11 Å across.", "The LO–TO splitting is from Born charges and ε∞ found by perturbation theory with r²SCAN.", "The optical frequencies at Γ are without the shift of the longitudinal modes.", "The sums over the modes are given whether or not the crystal survives to each temperature, and leave out anharmonicity and thermal expansion.", "An instability between the calculated wavevectors could be missed, as could a weak one to a uniform strain.", "The Debye temperature is that of a Debye spectrum with the same mean frequency, and can lie far from the usual one, which rests on the sound waves.", "The dispersion's lines are in the reciprocal axes of the conventional cell, and run from Γ up to the wave that doubles the primitive cell. A point with * is interpolated, which is least sure for the lowest branches, and can make a real mode imaginary. At ζ = 0 the longitudinal modes have their shift for that direction. Only the lowest and the highest modes are listed, and … stands for the rest.", "Wavevectors q are in the reciprocal axes of the conventional cell.", "The remaining notes are on the crystal's structure and ground state.", "The gap in r²SCAN+rVV10 is typically 20 to 30% too narrow, by our tests."], "caution": "Some of these results are doubtful; see the notes after them.", "values": {"has_imaginary_modes": false, "highest_frequency_cm-1": 3207, "optical_frequencies_at_gamma_cm-1": [53, 65, 88, 92, 103, 105, 110, 117, 124, 131, 132, 140, 141, 142, 148, 152, 164, 171, 183, 203, 221, 224, 227, 251, 316, 383, 391, 405, 414, 433, 463, 468, 471, 476, 479, 483, 554, 591, 639, 645, 690, 697, 754, 757, 763, 766, 805, 806, 821, 842, 844, 907, 912, 947, 948, 982, 991, 1016, 1018, 1030, 1037, 1041, 1059, 1080, 1087, 1088, 1143, 1153, 1168, 1232, 1250, 1257, 1312, 1320, 1327, 1332, 1340, 1349, 1388, 1404, 1446, 1495, 1502, 1547, 1566, 1580, 1601, 1606, 1608, 1638, 2127, 2133, 3141, 3141, 3167, 3168, 3178, 3180, 3189, 3190, 3206, 3206], "highest_longitudinal_frequency_at_gamma_cm-1": 3207, "frequencies_at_zone_boundary_cm-1": {"q = (0, 0, 1/2)": [27, 37, 43, 45, 65, 92, 93, 100, 102, 108, 111, 126, 132, 134, 140, 143, 145, 146, 157, 161, 167, 186, 203, 223, 225, 227, 254, 316, 384, 391, 405, 414, 433, 463, 468, 473, 474, 479, 481, 554, 592, 640, 645, 690, 698, 754, 757, 763, 766, 806, 806, 821, 843, 843, 907, 912, 947, 948, 984, 990, 1016, 1018, 1030, 1037, 1041, 1059, 1080, 1088, 1088, 1143, 1153, 1168, 1233, 1250, 1257, 1312, 1320, 1327, 1332, 1340, 1349, 1388, 1405, 1446, 1495, 1502, 1547, 1566, 1581, 1601, 1606, 1608, 1638, 2127, 2133, 3141, 3141, 3168, 3168, 3178, 3180, 3189, 3190, 3206, 3207], "q = (0, 1/2, 1/2)": [29, 40, 59, 80, 82, 90, 90, 104, 104, 106, 108, 120, 124, 129, 132, 142, 144, 148, 151, 169, 180, 184, 203, 216, 222, 232, 238, 314, 384, 395, 402, 415, 436, 464, 470, 471, 475, 478, 482, 556, 590, 640, 645, 693, 696, 755, 755, 762, 766, 805, 806, 823, 843, 843, 906, 914, 948, 948, 984, 990, 1013, 1020, 1031, 1036, 1041, 1061, 1077, 1088, 1089, 1146, 1148, 1171, 1232, 1249, 1258, 1311, 1322, 1330, 1336, 1340, 1341, 1387, 1406, 1446, 1499, 1500, 1547, 1562, 1585, 1600, 1608, 1608, 1638, 2131, 2131, 3141, 3141, 3167, 3168, 3178, 3180, 3189, 3190, 3206, 3207], "q = (0, 1/2, 0)": [30, 36, 54, 64, 83, 86, 88, 99, 108, 110, 113, 121, 129, 134, 135, 140, 143, 143, 161, 168, 171, 187, 204, 216, 223, 229, 241, 314, 383, 394, 405, 415, 436, 465, 467, 471, 474, 482, 482, 556, 590, 641, 645, 694, 694, 754, 755, 762, 766, 805, 806, 823, 842, 845, 905, 914, 947, 948, 982, 992, 1014, 1020, 1030, 1036, 1041, 1061, 1077, 1087, 1089, 1146, 1148, 1171, 1232, 1249, 1257, 1311, 1322, 1330, 1336, 1340, 1341, 1386, 1406, 1446, 1498, 1500, 1547, 1562, 1585, 1600, 1608, 1609, 1638, 2131, 2132, 3141, 3141, 3167, 3168, 3178, 3180, 3189, 3190, 3206, 3206], "q = (1/2, 0, 1/2)": [35, 43, 56, 74, 77, 77, 88, 92, 111, 116, 118, 124, 131, 137, 142, 146, 147, 154, 157, 159, 163, 186, 206, 214, 224, 229, 252, 322, 385, 399, 402, 408, 434, 464, 465, 470, 471, 483, 484, 557, 590, 640, 644, 692, 696, 755, 758, 762, 765, 800, 805, 820, 845, 848, 905, 910, 947, 949, 982, 990, 1017, 1020, 1031, 1038, 1038, 1059, 1080, 1088, 1089, 1144, 1154, 1167, 1232, 1252, 1253, 1311, 1322, 1327, 1334, 1339, 1346, 1387, 1404, 1445, 1493, 1503, 1548, 1565, 1580, 1603, 1608, 1609, 1639, 2135, 2150, 3141, 3142, 3168, 3168, 3178, 3180, 3189, 3190, 3206, 3206], "q = (1/2, 0, 0)": [40, 43, 54, 76, 81, 89, 90, 97, 98, 106, 120, 128, 131, 132, 140, 140, 151, 152, 152, 159, 167, 184, 211, 214, 223, 230, 254, 322, 385, 399, 402, 407, 434, 465, 467, 469, 474, 478, 483, 557, 592, 641, 645, 692, 697, 755, 758, 762, 765, 800, 805, 820, 843, 849, 905, 910, 947, 948, 982, 989, 1016, 1019, 1031, 1038, 1038, 1058, 1080, 1087, 1089, 1144, 1154, 1167, 1233, 1252, 1253, 1311, 1321, 1327, 1334, 1339, 1346, 1388, 1404, 1445, 1494, 1503, 1548, 1565, 1580, 1602, 1608, 1609, 1640, 2135, 2150, 3141, 3142, 3167, 3168, 3178, 3180, 3189, 3190, 3206, 3206], "q = (1/2, 1/2, 0)": [42, 49, 69, 84, 89, 92, 96, 102, 104, 105, 111, 128, 128, 131, 135, 137, 145, 150, 158, 168, 172, 175, 206, 218, 221, 231, 239, 326, 386, 395, 404, 411, 436, 464, 465, 472, 473, 481, 481, 558, 593, 642, 645, 693, 696, 755, 755, 761, 765, 800, 805, 822, 843, 851, 906, 909, 948, 948, 982, 990, 1017, 1018, 1030, 1038, 1039, 1061, 1077, 1088, 1089, 1147, 1149, 1169, 1233, 1252, 1253, 1311, 1322, 1330, 1335, 1339, 1340, 1388, 1405, 1446, 1499, 1499, 1548, 1561, 1585, 1601, 1606, 1610, 1640, 2140, 2143, 3141, 3142, 3168, 3168, 3178, 3180, 3189, 3190, 3206, 3206], "q = (1/2, 1/2, 1/2)": [43, 51, 71, 80, 82, 90, 92, 100, 104, 105, 119, 127, 130, 131, 138, 145, 149, 150, 154, 164, 167, 176, 209, 216, 221, 228, 242, 326, 386, 395, 404, 411, 436, 462, 466, 467, 476, 482, 483, 558, 591, 643, 644, 692, 696, 754, 755, 761, 765, 800, 805, 822, 846, 849, 906, 908, 948, 948, 982, 990, 1017, 1019, 1031, 1038, 1039, 1061, 1077, 1088, 1089, 1147, 1150, 1168, 1233, 1252, 1253, 1311, 1322, 1330, 1335, 1339, 1341, 1387, 1405, 1446, 1499, 1499, 1548, 1561, 1585, 1601, 1606, 1611, 1640, 2141, 2142, 3141, 3142, 3167, 3168, 3178, 3180, 3189, 3190, 3206, 3206]}, "dispersion_cm-1": {"(ζ, 0, 0)": {"ζ = 0": [0, 0, 0, 53, 65, 88, 96, 105, 105, 110, 117, 128, 131, 132, 140, 142, 142, "…", 3178, 3180, 3189, 3190, 3206, 3206], "ζ = 1/4*": [25, 33, 56, 62, 81, 90, 94, 101, 109, 112, 121, 123, 130, 132, 140, "…", 3180, 3189, 3190, 3206, 3206], "ζ = 1/2": [40, 43, 54, 76, 81, 89, 90, 97, 98, 106, 120, 128, 131, 132, 140, "…", 3180, 3189, 3190, 3206, 3206]}, "(0, ζ, 0)": {"ζ = 0": [0, 0, 0, 53, 65, 88, 97, 105, 105, 110, 117, 125, 131, 134, 140, 142, 145, "…", 3178, 3180, 3189, 3190, 3206, 3206], "ζ = 1/4*": [21, 26, 40, 60, 69, 84, 97, 101, 107, 111, 118, 120, 129, 134, 135, "…", 3180, 3189, 3190, 3206, 3206], "ζ = 1/2": [30, 36, 54, 64, 83, 86, 88, 99, 108, 110, 113, 121, 129, 134, 135, "…", 3180, 3189, 3190, 3206, 3206]}, "(0, 0, ζ)": {"ζ = 0": [0, 0, 0, 53, 65, 88, 92, 104, 105, 110, 117, 125, 131, 140, 141, 142, 144, "…", 3180, 3189, 3190, 3206, 3207], "ζ = 1/4*": [16, 23, 42, 47, 59, 87, 93, 95, 109, 110, 122, 127, 130, 132, 140, "…", 3180, 3189, 3190, 3206, 3207], "ζ = 1/2": [27, 37, 43, 45, 65, 92, 93, 100, 102, 109, 111, 126, 132, 134, 140, "…", 3180, 3189, 3190, 3206, 3207]}}, "density_of_states": {"bin_width_cm-1": 200, "percent_of_modes": [21, 8, 10, 8, 10, 11, 10, 7, 4, 0, 2, 0, 0, 0, 0, 8, 2]}, "mean_frequency_cm-1": 996, "mean_frequency_by_element_cm-1": {"Cd": 102, "C": 854, "N": 642, "H": 1677, "S": 229}, "debye_temperature_of_the_mean_frequency_K": 1910, "widest_gap_cm-1": 991, "branch_groups": [{"branches": 22, "range_cm-1": [0, 188], "kinetic_energy_percent": {"C": 36, "N": 26, "S": 21, "Cd": 13}}, {"branches": 5, "range_cm-1": [202, 254], "kinetic_energy_percent": {"C": 47, "N": 35}}, {"branches": 1, "range_cm-1": [314, 326], "kinetic_energy_percent": {"C": 75, "N": 14, "H": 11}}, {"branches": 4, "range_cm-1": [383, 416], "kinetic_energy_percent": {"C": 62, "H": 21, "N": 17}}, {"branches": 1, "range_cm-1": [433, 436], "kinetic_energy_percent": {"C": 70, "N": 21}}, {"branches": 6, "range_cm-1": [462, 484], "kinetic_energy_percent": {"C": 75, "N": 16}}, {"branches": 1, "range_cm-1": [554, 558], "kinetic_energy_percent": {"C": 69, "N": 18, "H": 13}}, {"branches": 1, "range_cm-1": [590, 593], "kinetic_energy_percent": {"C": 58, "H": 33}}, {"branches": 2, "range_cm-1": [639, 645], "kinetic_energy_percent": {"C": 84, "N": 11}}, {"branches": 2, "range_cm-1": [690, 698], "kinetic_energy_percent": {"C": 67, "N": 27}}, {"branches": 4, "range_cm-1": [754, 766], "kinetic_energy_percent": {"C": 57, "N": 26, "H": 17}}, {"branches": 2, "range_cm-1": [800, 807], "kinetic_energy_percent": {"S": 40, "N": 39, "C": 21}}, {"branches": 1, "range_cm-1": [820, 823], "kinetic_energy_percent": {"C": 78, "N": 15}}, {"branches": 2, "range_cm-1": [842, 851], "kinetic_energy_percent": {"H": 72, "C": 28}}, {"branches": 2, "range_cm-1": [905, 914], "kinetic_energy_percent": {"H": 60, "C": 39}}, {"branches": 2, "range_cm-1": [947, 949], "kinetic_energy_percent": {"H": 73, "C": 26}}, {"branches": 2, "range_cm-1": [982, 992], "kinetic_energy_percent": {"H": 71, "C": 28}}, {"branches": 2, "range_cm-1": [1013, 1020], "kinetic_energy_percent": {"C": 56, "N": 35}}, {"branches": 3, "range_cm-1": [1030, 1041], "kinetic_energy_percent": {"H": 55, "C": 36}}, {"branches": 1, "range_cm-1": [1058, 1062], "kinetic_energy_percent": {"C": 63, "N": 30}}, {"branches": 1, "range_cm-1": [1077, 1080], "kinetic_energy_percent": {"C": 53, "N": 29, "H": 18}}, {"branches": 2, "range_cm-1": [1087, 1089], "kinetic_energy_percent": {"C": 40, "H": 37, "N": 23}}, {"branches": 2, "range_cm-1": [1143, 1154], "kinetic_energy_percent": {"H": 56, "C": 24, "N": 21}}, {"branches": 1, "range_cm-1": [1167, 1171], "kinetic_energy_percent": {"H": 51, "C": 40}}, {"branches": 1, "range_cm-1": [1232, 1233], "kinetic_energy_percent": {"H": 84, "C": 13}}, {"branches": 2, "range_cm-1": [1249, 1258], "kinetic_energy_percent": {"C": 43, "N": 38, "H": 18}}, {"branches": 1, "range_cm-1": [1311, 1312], "kinetic_energy_percent": {"C": 50, "H": 42}}, {"branches": 5, "range_cm-1": [1320, 1349], "kinetic_energy_percent": {"H": 46, "C": 45}}, {"branches": 1, "range_cm-1": [1386, 1388], "kinetic_energy_percent": {"C": 49, "H": 39, "N": 12}}, {"branches": 1, "range_cm-1": [1404, 1406], "kinetic_energy_percent": {"C": 69, "H": 25}}, {"branches": 1, "range_cm-1": [1445, 1446], "kinetic_energy_percent": {"C": 68, "H": 28}}, {"branches": 2, "range_cm-1": [1493, 1503], "kinetic_energy_percent": {"C": 46, "H": 41, "N": 13}}, {"branches": 1, "range_cm-1": [1547, 1548], "kinetic_energy_percent": {"C": 63, "H": 34}}, {"branches": 1, "range_cm-1": [1561, 1566], "kinetic_energy_percent": {"C": 72, "H": 21}}, {"branches": 1, "range_cm-1": [1580, 1585], "kinetic_energy_percent": {"C": 74, "H": 17}}, {"branches": 3, "range_cm-1": [1600, 1611], "kinetic_energy_percent": {"C": 83, "H": 13}}, {"branches": 1, "range_cm-1": [1638, 1640], "kinetic_energy_percent": {"C": 89, "H": 10}}, {"branches": 2, "range_cm-1": [2127, 2150], "kinetic_energy_percent": {"C": 60, "N": 40}}, {"branches": 2, "range_cm-1": [3141, 3142], "kinetic_energy_percent": {"H": 91}}, {"branches": 2, "range_cm-1": [3167, 3168], "kinetic_energy_percent": {"H": 91}}, {"branches": 2, "range_cm-1": [3178, 3180], "kinetic_energy_percent": {"H": 92}}, {"branches": 2, "range_cm-1": [3189, 3190], "kinetic_energy_percent": {"H": 91}}, {"branches": 2, "range_cm-1": [3206, 3207], "kinetic_energy_percent": {"H": 92}}], "zero_point_energy_meV_per_atom": 185.2, "vibrational_free_energy_meV_per_atom": {"50 K": 185, "100 K": 184, "200 K": 177, "298 K": 167, "600 K": 114, "1000 K": 4}, "vibrational_entropy_J_per_K_mol_atoms": {"50 K": 1.4, "100 K": 4.0, "200 K": 8.3, "298 K": 12.0, "600 K": 21.5, "1000 K": 30.9}, "isochoric_heat_capacity_J_per_K_mol_atoms": {"50 K": 2.5, "100 K": 4.9, "200 K": 7.9, "298 K": 10.6, "600 K": 16.5, "1000 K": 20.3}, "isochoric_specific_heat_at_298_K_J_per_g_K": 0.799, "mean_on_site_force_constant_N_per_m": {"Cd": 98, "C": 790, "N": 588, "H": 231, "S": 216}, "rms_displacement_along_one_axis_at_298_K_Å": {"Cd": 0.145, "C": 0.138, "N": 0.157, "H": 0.203, "S": 0.161}, "rms_displacement_along_one_axis_at_0_K_Å": {"Cd": 0.047, "C": 0.065, "N": 0.072, "H": 0.136, "S": 0.067}, "rms_displacement_by_axis_at_298_K_Å": {"Cd": {"a": 0.13, "b": 0.175, "c": 0.124}, "C": {"a": 0.134, "b": 0.156, "c": 0.124}, "N": {"a": 0.142, "b": 0.18, "c": 0.147}, "H": {"a": 0.201, "b": 0.243, "c": 0.168}, "S": {"a": 0.141, "b": 0.174, "c": 0.164}}}, "structure": {"cell": {"a": 5.862, "b": 7.408, "c": 9.184, "alpha": 89.78, "beta": 74.81, "gamma": 87.78}, "sites": [["Cd", "1a", 0, 0, 0], ["C", "2i", 0.0772, 0.2332, 0.4661], ["C", "2i", 0.1335, 0.7229, 0.4276], ["C", "2i", 0.1524, 0.7933, 0.2829], ["C", "2i", 0.2472, 0.1276, 0.5106], ["C", "2i", 0.3229, 0.6111, 0.4637], ["C", "2i", 0.3277, 0.5859, 0.6142], ["C", "2i", 0.4643, 0.2173, 0.0698], ["C", "2i", 0.4988, 0.5236, 0.3501], ["N", "2i", 0.0191, 0.1079, 0.7525], ["N", "2i", 0.2213, 0.0675, 0.6504], ["N", "2i", 0.3578, 0.8489, 0.9162], ["H", "2i", 0.1123, 0.2793, 0.3506], ["H", "2i", 0.1994, 0.656, 0.7048], ["H", "2i", 0.3112, 0.7723, 0.192], ["H", "2i", 0.4137, 0.0892, 0.4302], ["H", "2i", 0.4986, 0.5368, 0.2327], ["S", "2i", 0.2192, 0.3138, 0.049]], "relaxed_in": "r²SCAN+rVV10", "starting_structure": "a measured one from the Crystallography Open Database"}, "ground_state": {"method": "r²SCAN+rVV10", "program": "dft", "energy_above_hull_meV_per_atom": 286, "magnetic_order": "none"}, "notes_on_the_results": {"notes": ["The zone's boundary is listed only where a wave doubles the cell. The softest mode there has 49% of its kinetic energy on Cd, 22% on S, 16% on N and 13% on C.", "The displacements are rough, since they rest on long waves that slide layers, chains or molecules past one another."]}, "run_times": {"this_property": ["r²SCAN+rVV10 single point, 491 runs: from 12 s (35 atoms, 96 k-points) to 1.8 min (70 atoms, 48 k-points) on 16 vCPUs, summing to 6.5 h.", "r²SCAN DFPT permittivity and Born charges with their ground state (35 atoms, 48 k-points, further k-points of its own for the field's response): 43 s on 16 vCPUs (Intel Xeon).", "phonopy, phonon spectrum and thermal properties from given force constants (35 atoms): 22 s on 4 vCPUs (AMD EPYC).", "phonopy, phonon density of states from given force constants (35 atoms): 9 s on 4 vCPUs (AMD EPYC).", "phonopy, phonon dispersion from given force constants (35 atoms): 3 s on 4 vCPUs (AMD EPYC).", "Together these used 105 vCPU-hours."]}}